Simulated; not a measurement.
{"formula": "Ag2Sc2ZrS6", "space_group": "P-31m", "property": "effective masses", "method": {"name": "r²SCAN without spin–orbit coupling or phonons, as the bare bands' conductivity masses, averaged over each edge's carriers at 300 K", "program": "The DFT code and BoltzTraP2 26.3.1", "known_error": "In our tests against HSE06 with spin–orbit coupling, r²SCAN's mean masses were 8% off for the electrons of 12 semiconductors and 13% off for the holes of nine, which were mostly too light."}, "notes": ["A carrier's mass is the harmonic mean over directions.", "The distance to the next band is the least at one k-point, among the states within 0.1 eV of the edge.", "The remaining notes are on the crystal's structure and ground state.", "r²SCAN puts Cu's and Ag's filled d levels too high, so such a compound's gap is typically 0.6 to 1.1 eV too narrow, and can close."], "caution": "Some of these results are doubtful; see the notes after them.", "structure": {"cell": {"a": 6.403, "c": 6.392}, "sites": [["Ag", "2c", "1/3", "2/3", 0], ["Sc", "2d", "1/3", "2/3", 0.5], ["Zr", "1b", 0, 0, 0.5], ["S", "6k", 0.3311, 0, 0.2726]], "relaxed_in": "r²SCAN", "starting_structure": "a calculated one from the Alexandria database"}, "values": {"electron_mass_mₑ": 0.64, "electron_masses_by_direction_mₑ": {"in the ab plane": 0.57, "along c": 0.86}, "electron_density_of_states_mass_mₑ": 1.5, "effective_density_of_conduction_states_at_300_K_per_cm3": 4.8e+19, "conduction_bottom_at": "L", "distance_to_the_next_conduction_band_eV": 0.33, "hole_mass_mₑ": 0.58, "hole_masses_by_direction_mₑ": {"in the ab plane": 0.79, "along c": 0.38}, "hole_density_of_states_mass_mₑ": 3.3, "effective_density_of_valence_states_at_300_K_per_cm3": 1.5e+20, "valence_top_at": "M", "distance_to_the_next_valence_band_eV": 0.0}, "ground_state": {"method": "r²SCAN", "program": "dft", "energy_above_hull_meV_per_atom": 19, "magnetic_order": "none"}, "notes_on_the_results": {"notes": ["HSE06 puts the valence top at A, so the holes' masses may differ from these."]}, "run_times": {"this_property": ["r²SCAN single point with band energies (11 atoms, 4×4×4 k-mesh, bands at 44 k-points): 10 s on 4 vCPUs (AMD EPYC).", "r²SCAN single point with band energies, 5 runs (11 atoms, 4×4×4 k-mesh): from 10 s (bands at 252 k-points) to 14 s (bands at 320 k-points) on 16 vCPUs (AMD EPYC), summing to 60 s.", "BoltzTraP2, band interpolation and Boltzmann transport (11 atoms, 6 bands, 768 irreducible k-points): 49 s on 4 vCPUs (Intel Xeon).", "Together these used 20 vCPU-minutes."]}}